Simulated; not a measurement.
{"formula": "KCdAsO4", "space_group": "R-3", "property": "refractive index and optical absorption", "method": {"name": "r²SCAN by independent particles, moved to HSE06's gap, without excitons, local fields, phonons or spin–orbit coupling", "program": "dft", "known_error": "In our tests on 54 crystals with direct gaps over 1.2 eV, it missed the refractive index measured below the gap by 3% on average, while Abbe numbers were about a quarter too high, and absorption near the edge was often only half the measured."}, "notes": ["The remaining notes are on the crystal's structure and ground state.", "The gap in r²SCAN is typically 20 to 30% too narrow, by our tests."], "values": {"refractive_index_at_long_wavelengths": 1.67, "electronic_permittivity": 2.78, "refractive_index_at_589_nm": 1.69, "birefringence_at_long_wavelengths": 0.002, "birefringence_at_589_nm": 0.002, "abbe_number": 40, "onset_of_direct_absorption_at_1_per_μm_eV": 5.08, "onset_above_band_gap_eV": 0.93, "onset_of_direct_absorption_at_10_per_μm_eV": 5.3, "direct_absorption_at_589_nm_per_μm": 0, "efficiency_of_an_ideal_solar_cell_0.5_μm_thick_by_direct_absorption_percent": 0.0}, "structure": {"cell": {"a": 5.332, "c": 29.068}, "sites": [["K", "6c", 0, 0, 0.2118], ["Cd", "6c", 0, 0, 0.3395], ["As", "6c", 0, 0, 0.065], ["O", "6c", 0, 0, 0.1223], ["O", "18f", 0.0201, 0.375, 0.6208]], "relaxed_in": "r²SCAN", "starting_structure": "a calculated one from the Open Quantum Materials Database"}, "ground_state": {"method": "r²SCAN", "program": "dft", "energy_above_hull_meV_per_atom": 0, "magnetic_order": "none"}, "notes_on_the_results": {"notes": ["Every transition is moved up by 1.13 eV, which makes the least direct gap 4.23 eV, as in HSE06. The band gap in HSE06 is 4.15 eV, and without phonons nothing is absorbed between the two.", "The transition across r²SCAN's least direct gap, at Γ, is weak: its Kane energy 2|p|²/m is 0.01 eV, as a mean over polarisations (0.02 across c and 0.00 along c). That is summed over the 2 transitions within about 0.03 eV of the lowest. The first transition at that point whose mean Kane energy is 1 eV or more lies 0.88 eV higher.", "Direct absorption that is under 1 per μm, but can still matter in a thick piece, begins at the least direct gap of 4.23 eV.", "The polarisations' onsets lie close together: their spread, from where one reaches 1 per μm to where all do, is 0.04 eV.", "Up to 11 eV, the mean ε₂, smoothed by 0.1 eV, has peaks of 2.1 at 7.6 eV and 2.5 at 9.8 eV.", "The onsets share the error of HSE06's gap. In our tests on crystals other than halides to which it gave 4 to 6 eV, HSE06 missed 14 measured band gaps by 0.4 eV on average, nearly always too narrow, and 28 edges of absorption by as much, either way."]}, "run_times": {"this_property": ["HSE06 single point with band energies (14 atoms, 25 k-points, bands at 4 k-points): 18 s on 16 vCPUs (Intel Xeon).", "r²SCAN single point with independent-particle optics (14 atoms, 81 k-points, 117 bands, k·p interpolation between the k-points): 77 s on 4 vCPUs (Intel Xeon).", "r²SCAN single point with independent-particle optics (14 atoms, 81 k-points, 1 k-point for the optics, 25 empty bands): 28 s on 4 vCPUs (Intel Xeon).", "Together these used 12 vCPU-minutes."]}}